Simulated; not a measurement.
{"material": "amorphous As₁₂Se₈₈", "nominal_atomic_percent": {"As": 12.0, "Se": 88.0}, "how_its_cells_were_made": "A learned potential (a NEP) cooled 6 melts of about 100 atoms (starting temperature 1200 K) at 0.7 K/ps, under 0.3 GPa, and another, PET-MAD, annealed them. VASP, in r²SCAN+rVV10 without spin, then relaxed each glass's atoms and volume at 0 K. The melts were cooled under a load, which was chosen to bring six trial glasses near their measured densities. So fast a quench leaves more disorder than a real glass has, and the composition may really crystallise or unmix.", "cell": "Number 5 of 6. One cell's values scatter about the glass's.", "atoms_in_the_cell": {"As": 12, "Se": 88}, "structure": {"method": "A learned potential's quench, last relaxed in r²SCAN+rVV10 by our DFT code.", "cubic_cell_side_angstrom": 14.551, "positions_angstrom": {"As": [[0.74, 6.11, 2.52], [6.95, 0.32, 7.25], [3.7, 13.86, 6.37], [9.83, 9.16, 0.04], [9.83, 5.25, 11.9], [11.82, 10.56, 3.99], [5.64, 1.53, 12.2], [10.82, 13.63, 10.94], [3.83, 12.33, 12.26], [11.27, 8.6, 7.45], [13.58, 12.94, 2.49], [11.83, 2.64, 12.73]], "Se": [[10.78, 3.45, 3.28], [1.6, 13.22, 12.49], [9.69, 9.37, 3.69], [6.65, 11.24, 5.9], [7.31, 9.88, 12.72], [3.42, 10.29, 11.02], [12.9, 0.39, 11.22], [7.42, 13.27, 14.22], [9.17, 0.76, 11.71], [1.42, 5.94, 7.12], [2.24, 9.04, 3.74], [11.5, 5.36, 6.36], [9.08, 0.32, 8.41], [8.25, 5.52, 2.7], [0.28, 11.27, 12.56], [1.59, 13.92, 5.18], [4.12, 7.95, 13.22], [11.59, 7.32, 9.48], [8.96, 0.58, 14.04], [3.37, 12.39, 8.3], [7.97, 7.89, 13.72], [7.62, 0.18, 4.96], [13.74, 14.32, 0.52], [7.24, 13.03, 10.55], [6.26, 6.61, 5.65], [13.07, 8.53, 4.44], [10.22, 4.04, 13.96], [4.02, 7.24, 8.77], [4.59, 4.53, 14.5], [11.39, 10.26, 12.01], [8.44, 10.09, 10.58], [2.38, 13.82, 2.95], [1.19, 11.95, 2.17], [4.36, 2.78, 6.66], [5.79, 7.48, 10.27], [12.26, 6.85, 13.94], [6.53, 6.98, 3.33], [6.88, 4.01, 14.29], [2.04, 2.43, 10.92], [1.09, 10.39, 10.57], [14.07, 3.12, 13.74], [11.06, 7.53, 1.31], [3.24, 1.14, 7.89], [14.17, 8.21, 14.07], [1.05, 2.7, 5.26], [2.45, 10.43, 7.41], [9.23, 5.24, 6.85], [2.77, 3.24, 3.71], [2.88, 9.49, 14.45], [5.53, 0.12, 10.22], [10.69, 12.36, 12.97], [8.39, 12.49, 4.91], [11.64, 4.08, 10.8], [1.29, 6.71, 0.24], [13.54, 8.84, 6.72], [4.18, 8.87, 7.04], [11.45, 1.29, 5.69], [7.49, 5.99, 9.47], [4.28, 9.88, 2.88], [6.39, 13.73, 1.66], [4.28, 3.14, 10.95], [5.05, 1.13, 1.22], [14.47, 13.99, 9.7], [0.06, 4.8, 5.58], [2.63, 6.74, 3.97], [6.64, 2.69, 7.31], [12.82, 2.3, 2.85], [4.83, 11.58, 4.43], [1.54, 3.91, 1.85], [3.9, 0.79, 13.78], [0.39, 5.46, 9.18], [7.77, 4.21, 10.98], [10.31, 2.13, 7.61], [12.56, 13.99, 6.52], [13.91, 7.45, 9.88], [8.74, 10.42, 1.85], [8.24, 7.43, 6.56], [4.64, 6.72, 0.68], [11.57, 5.53, 4.0], [12.43, 10.97, 1.72], [7.32, 3.49, 2.0], [12.46, 11.03, 10.04], [6.53, 10.92, 9.53], [4.26, 11.39, 14.45], [14.35, 0.51, 7.66], [0.86, 4.13, 12.15], [11.86, 1.09, 1.0], [10.85, 10.83, 8.34]]}}, "density": {"method": "The volume that VASP's r²SCAN+rVV10 gave after the learned potential's quench.", "known_error": "It was about 4% under the measured density in 32 chalcogenide glasses and films.", "g_per_cm3": 4.23}, "thermal_conductivity": {"method": "Calculated by the harmonic theory of Allen and Feldman, in r²SCAN+rVV10 without spin, by our plane-wave PAW DFT code. That relaxed the cell's atoms again at its volume, to 0.003 eV/Å, and found its force constants by perturbation theory, at 300 eV and Γ. They were interpolated to 4×4×4 wavevectors, with the long-ranged forces of the Born charges. A mode's diffusivity sums its couplings to the others by the heat flux, and we gave that sum's delta function a Gaussian's standard deviation of 0.34 meV, which is four spacings of the lower half of the modes. The modes have Bose–Einstein statistics, and the structure is frozen at every temperature. Anharmonicity, the long free paths of sound waves, any electrons' heat and a film's interfaces are left out.", "known_error": "It usually reads low, and it failed its check on changes. For about 35 chalcogenide glasses and films at room temperature, it gave a median of about 0.75 of the measured value, and 0.6 to 1.15 for eight in ten. Most bulk selenides read about 0.7, as did Ge₂Sb₂Te₅, the best-measured film, while one laboratory's films and two Te-rich glasses mostly read high. It followed the changes among bulk Ge–Ga–Se glasses, but among like tellurides it did worse than assuming none. Other temperatures are unchecked, and many such glasses soften or crystallise below 600 K.", "at_300_k_w_per_m_k": 0.136, "along_x_y_and_z_at_300_k_w_per_m_k": [0.142, 0.131, 0.135], "by_temperature_w_per_m_k": {"100 K": 0.126, "150 K": 0.132, "200 K": 0.134, "250 K": 0.135, "300 K": 0.136, "400 K": 0.137, "500 K": 0.137, "600 K": 0.137}}, "dielectric_response": {"method": "Perturbation theory in r²SCAN+rVV10 by our DFT code, on one shifted k-point, with the ions' part from the harmonic modes at Γ. One soft mode can dominate that part in a cell.", "known_error": "These weren't checked against measurements, and defect levels in a quenched cell's gap can inflate them. In 99 chalcogenide cells the electronic constant was a median 6% above that of a method in VASP, and the static one 9%.", "electronic_dielectric_constant": 7.39, "static_dielectric_constant": 9.22, "mean_born_charges_e": {"As": 1.6, "Se": -0.22}}, "run_times": ["r²SCAN+rVV10 relaxation, perturbation theory with a field and Allen–Feldman sums in our DFT code (100 atoms): 1,306 s on 16 vCPUs (AMD EPYC)."]}